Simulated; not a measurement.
{"material": "amorphous SiO₂/largely crystalline HfO₂ with an oxide layer of 50% Ca and 50% Sm", "family": "dipole layers between amorphous silica and largely crystalline hafnia", "design": {"dopant": "Sm", "codopant": "Ca", "share": 50}, "added_cations_1e14_per_cm2": {"Ca": 3.63, "Sm": 3.63}, "method": "Learned potentials made this structure. NEP89 quenched the two films, and PET-MAD relaxed them, and then, with every mass set to 25 u, melted the middle of the stack at 5000 K, held it at 3200 K for 4.5 ps, cooled it to 1400 K in 9 ps and then to 100 K, and relaxed it. r²SCAN in our DFT code at 500 eV (PAW, Γ point, dipole correction) then relaxed it for up to 12 steps, towards 0.12 eV/Å. Atoms tagged 0 stayed where the potentials put them, and those tagged 2 moved as one body. The undoped stacks' and crystalline oxides' values were calculated beforehand in our DFT code, with the same PAW files. A threshold shift is the vacuum step of a blank, which is the same stack with a layer of HfO₂, less this stack's. The learned potential is poor for open 4f shells, so it melted Y in place of Sm, and only the DFT relaxation tells the two apart. There Sm is trivalent, with its 4f electrons held in the core, so their levels are left out of the gap.", "check_against_measurements": "This method missed its check: for six elements, differences between mean shifts were 0.32 V off, where 0.25 was allowed and predicting no change gives 0.44. That supports a large change's direction, and not its size. The other quantities are unchecked. No measured shift was compared for Ca. No measured shift was compared for Sm.", "limits": "There is no silicon channel, gate metal or fixed charge, and the layer was put at the interface by hand. The potentials have no explicit long-range electrostatics. PET-MAD's energies favour large dipoles more than r²SCAN's do, so it probably exaggerates differences between layers. The slab's free faces can set its gap. The melt's height is fixed by an assumed volume for each oxide, which the added thickness mostly repeats.", "note": "This is one small glass. Its step scatters from glass to glass by 0.6 to 1.2 V, depending on the layer, so only the mean of many is a prediction. A state's shares are as our DFT code divides it among the atoms, and another division would give other shares.", "caution": "Some of these results are doubtful; see the notes after them.", "zero_of_the_shifts": "The blank only adds HfO₂ to HfO₂, which should shift nothing, yet its vacuum step lies 0.26 ± 0.05 V from that of the stack with no layer, for an unknown cause. So the zero of these shifts is unsure by about that much, and those from the blank were mostly more negative than the measured ones.", "threshold_shift_of_all_cells_V": {"mean": -0.645, "standard_error": 0.078, "cells": 128, "mean_from_the_stack_with_no_layer": -0.38}, "r2SCAN": {"vacuum_step_hafnia_less_silica_eV": -0.477, "slab_gap_eV": 4.093, "highest_filled_state_shares": {"O": 0.94, "Si": 0.0, "Hf": 0.04, "Ca": 0.0, "Sm": 0.02}, "lowest_empty_state_shares": {"O": 0.61, "Si": 0.08, "Hf": 0.07, "Ca": 0.15, "Sm": 0.09}, "threshold_shift_V": -1.384, "largest_force_left_eV_per_angstrom": 0.112, "dopants": {"Ca": {"effective_coordination_number": 4.87, "oxygen_bond_angstrom": 2.373, "share_of_its_oxygens_on_Si": 0.78, "share_of_its_oxygens_on_Hf": 0.28}, "Sm": {"effective_coordination_number": 5.37, "oxygen_bond_angstrom": 2.303, "share_of_its_oxygens_on_Si": 0.5, "share_of_its_oxygens_on_Hf": 0.5}}, "Si_O_Si_bridges": 40, "oxygens_on_one_Si": 16, "O_O_bonds": 0}, "structure_from_the_learned_potentials": {"cell_angstrom": [10.5, 10.5, 29.0], "elements": "O O O O Si O Si O O O O O Si O O Si Si Si O Si Si O O O Si O Si O O Si O O O Si O O O O O Si Si O O Si O O O O O Si Si O O O O O O Si Si O Si O O O Si Si O O Si O O Si O Hf Hf O O O O O O O O O O O O Hf O O Hf Hf O O O Hf Hf O O Hf O Hf Hf O Hf Hf Hf Hf O O Hf O Hf O O O O O O O O O O Hf O O O O Hf Hf Hf Hf O O O O Hf O Hf O O Hf O O Ca Ca O O O Sm O O Sm O O Ca O Sm Sm O Ca O", "tags": "010011110010000101000110111100010010000011101100100010111111000110101101212112222211122112221222111211121121112222121111211121222112122222212111111111111111111111", "positions_angstrom": [[7.958, 3.794, 7.691], [6.205, 8.465, 10.051], [5.118, 6.359, 5.391], [9.864, 5.05, 6.14], [2.917, 9.689, 9.564], [1.019, 2.926, 10.042], [1.556, 0.18, 13.349], [2.795, 8.764, 10.885], [9.252, 0.925, 7.842], [0.346, 1.408, 5.709], [0.534, 0.439, 14.529], [6.62, 9.999, 7.705], [1.799, 3.466, 8.653], [5.679, 4.941, 7.48], [5.818, 0.955, 5.532], [7.16, 7.747, 11.192], [1.825, 1.175, 6.387], [2.351, 6.682, 13.841], [1.164, 7.209, 6.598], [4.845, 2.131, 6.083], [5.746, 4.946, 5.847], [5.949, 3.67, 9.742], [3.896, 2.563, 11.287], [1.703, 10.051, 6.392], [1.065, 1.33, 10.545], [1.829, 6.756, 12.267], [10.406, 5.233, 14.776], [4.172, 5.042, 11.268], [5.318, 7.782, 7.721], [0.31, 5.913, 7.172], [3.46, 8.271, 6.046], [1.31, 1.383, 12.174], [8.858, 8.914, 8.871], [5.643, 9.071, 8.654], [0.958, 6.522, 14.687], [2.117, 8.838, 8.471], [7.311, 4.863, 5.382], [4.976, 3.59, 5.331], [1.847, 2.175, 7.675], [2.095, 8.552, 6.873], [9.463, 7.522, 9.471], [7.687, 8.769, 15.248], [7.811, 0.519, 10.096], [9.296, 1.217, 6.213], [8.041, 9.0, 11.864], [3.298, 3.856, 9.091], [4.357, 10.012, 8.972], [9.771, 6.56, 8.197], [8.292, 6.868, 10.367], [6.4, 3.652, 8.164], [5.002, 7.804, 6.121], [8.697, 2.614, 5.637], [0.981, 9.252, 12.635], [8.28, 0.032, 5.663], [10.351, 0.384, 10.092], [0.111, 4.248, 13.491], [0.279, 7.784, 10.43], [9.034, 0.032, 9.168], [7.667, 0.146, 11.694], [6.494, 6.844, 12.32], [6.719, 10.214, 6.068], [3.318, 1.574, 5.809], [5.481, 2.404, 7.593], [6.139, 0.261, 12.094], [7.347, 10.18, 16.056], [8.514, 4.124, 6.194], [2.359, 0.649, 9.897], [6.064, 8.851, 5.443], [4.387, 3.766, 10.315], [3.392, 7.789, 14.312], [1.253, 4.799, 7.904], [1.438, 8.137, 11.502], [6.112, 2.568, 21.846], [8.728, 9.597, 19.489], [7.577, 2.565, 23.238], [10.008, 0.795, 19.982], [2.507, 5.307, 17.672], [0.859, 6.068, 21.849], [0.86, 9.572, 21.845], [0.862, 2.571, 21.855], [8.835, 9.581, 21.648], [3.624, 7.822, 23.604], [10.043, 2.413, 18.019], [4.62, 4.243, 20.04], [7.26, 2.519, 18.023], [6.43, 4.313, 23.668], [3.587, 9.582, 21.649], [7.31, 6.787, 15.718], [4.649, 2.302, 17.851], [3.622, 4.32, 23.615], [5.0, 7.816, 22.139], [7.582, 6.065, 23.237], [2.279, 7.802, 19.508], [1.185, 7.82, 23.657], [8.838, 2.569, 21.656], [4.994, 0.818, 22.138], [3.402, 5.815, 19.533], [4.738, 0.849, 20.014], [2.503, 7.763, 16.67], [10.244, 0.821, 22.14], [7.48, 0.71, 19.813], [5.944, 7.823, 18.398], [3.381, 9.608, 19.578], [6.435, 7.816, 23.664], [1.064, 7.99, 17.981], [5.983, 0.893, 18.383], [7.582, 9.569, 23.234], [3.404, 2.62, 19.469], [9.503, 4.374, 19.697], [2.005, 4.251, 19.829], [2.332, 6.068, 23.234], [6.109, 9.567, 21.849], [2.33, 2.569, 23.243], [8.869, 4.32, 23.612], [8.921, 5.939, 14.884], [1.178, 0.818, 23.667], [4.9, 6.133, 18.191], [5.83, 0.37, 16.04], [3.179, 5.262, 13.972], [10.448, 6.266, 18.056], [8.869, 0.817, 23.613], [10.212, 9.581, 17.996], [7.525, 7.93, 19.702], [8.902, 6.345, 19.386], [6.426, 0.818, 23.663], [5.479, 7.835, 16.318], [3.62, 0.821, 23.611], [1.181, 4.322, 23.669], [10.247, 7.821, 22.136], [8.654, 2.425, 19.436], [0.894, 0.869, 18.383], [10.246, 4.317, 22.143], [7.419, 9.76, 17.69], [8.836, 6.071, 21.652], [8.874, 7.822, 23.605], [3.589, 6.066, 21.652], [2.331, 9.572, 23.233], [3.587, 2.573, 21.657], [4.994, 4.314, 22.143], [10.042, 7.901, 19.993], [6.111, 6.064, 21.852], [0.793, 4.21, 18.044], [4.739, 7.882, 20.057], [2.013, 2.512, 17.895], [9.325, 9.537, 13.892], [6.046, 3.028, 16.082], [7.656, 6.535, 17.644], [2.208, 0.839, 19.893], [8.379, 0.757, 15.506], [3.911, 6.122, 16.223], [5.943, 5.377, 15.32], [0.177, 4.301, 16.077], [5.343, 5.148, 13.109], [5.589, 3.086, 13.85], [2.267, 9.975, 17.739], [1.973, 4.185, 12.148], [3.083, 0.181, 13.881], [4.692, 1.437, 12.902], [3.788, 9.402, 15.956], [4.812, 9.575, 18.141], [9.647, 2.193, 14.304], [8.737, 0.864, 12.642]]}, "structure_after_r2SCAN": {"cell_angstrom": [10.5, 10.5, 29.0], "elements": "O O O O Si O Si O O O O O Si O O Si Si Si O Si Si O O O Si O Si O O Si O O O Si O O O O O Si Si O O Si O O O O O Si Si O O O O O O Si Si O Si O O O Si Si O O Si O O Si O Hf Hf O O O O O O O O O O O O Hf O O Hf Hf O O O Hf Hf O O Hf O Hf Hf O Hf Hf Hf Hf O O Hf O Hf O O O O O O O O O O Hf O O O O Hf Hf Hf Hf O O O O Hf O Hf O O Hf O O Ca Ca O O O Sm O O Sm O O Ca O Sm Sm O Ca O", "tags": "010011110010000101000110111100010010000011101100100010111111000110101101212112222211122112221222111211121121112222121111211121222112122222212111111111111111111111", "positions_angstrom": [[7.958, 3.794, 7.691], [6.214, 8.485, 10.043], [5.118, 6.359, 5.391], [9.864, 5.05, 6.14], [2.911, 9.707, 9.567], [0.97, 2.943, 10.003], [1.381, 0.283, 13.297], [2.741, 8.811, 10.901], [9.252, 0.925, 7.842], [0.346, 1.408, 5.709], [0.355, 0.562, 14.471], [6.62, 9.999, 7.705], [1.799, 3.466, 8.653], [5.679, 4.941, 7.48], [5.818, 0.955, 5.532], [7.165, 7.8, 11.199], [1.825, 1.175, 6.387], [2.099, 6.686, 13.743], [1.164, 7.209, 6.598], [4.845, 2.131, 6.083], [5.746, 4.946, 5.847], [5.926, 3.699, 9.737], [3.899, 2.827, 11.46], [1.703, 10.051, 6.392], [1.04, 1.35, 10.501], [1.626, 6.793, 12.178], [10.08, 5.366, 14.711], [4.117, 5.297, 11.047], [5.318, 7.782, 7.721], [0.31, 5.913, 7.172], [3.46, 8.271, 6.046], [1.208, 1.484, 12.125], [8.858, 8.914, 8.871], [5.643, 9.071, 8.654], [0.712, 6.581, 14.594], [2.117, 8.838, 8.471], [7.311, 4.863, 5.382], [4.976, 3.59, 5.331], [1.847, 2.175, 7.675], [2.095, 8.552, 6.873], [9.438, 7.525, 9.46], [7.371, 8.952, 15.206], [7.816, 0.564, 10.056], [9.296, 1.217, 6.213], [8.038, 9.07, 11.835], [3.305, 3.785, 9.068], [4.357, 10.012, 8.972], [9.771, 6.56, 8.197], [8.286, 6.886, 10.389], [6.4, 3.652, 8.164], [5.002, 7.804, 6.121], [8.697, 2.614, 5.637], [0.853, 9.349, 12.578], [8.28, 0.032, 5.663], [10.362, 0.365, 10.061], [-0.207, 4.355, 13.443], [0.251, 7.873, 10.353], [9.031, 0.026, 9.157], [7.62, 0.197, 11.646], [6.484, 6.96, 12.358], [6.719, 10.214, 6.068], [3.318, 1.574, 5.809], [5.481, 2.404, 7.593], [6.078, 0.294, 11.987], [7.048, 10.371, 16.006], [8.514, 4.124, 6.194], [2.371, 0.686, 9.901], [6.064, 8.851, 5.443], [4.361, 3.898, 10.31], [3.131, 7.788, 14.239], [1.253, 4.799, 7.904], [1.344, 8.224, 11.472], [5.661, 2.819, 21.799], [8.315, 9.828, 19.444], [7.126, 2.816, 23.191], [9.581, 1.029, 19.936], [2.054, 5.542, 17.668], [0.408, 6.319, 21.802], [0.408, 9.823, 21.798], [0.411, 2.822, 21.808], [8.384, 9.832, 21.601], [3.172, 8.073, 23.557], [9.63, 2.641, 17.992], [4.18, 4.477, 19.984], [6.866, 2.765, 18.009], [5.978, 4.564, 23.621], [3.135, 9.833, 21.602], [6.981, 6.982, 15.684], [4.253, 2.522, 17.769], [3.17, 4.571, 23.568], [4.548, 8.067, 22.092], [7.131, 6.316, 23.19], [1.883, 8.021, 19.445], [0.733, 8.072, 23.61], [8.386, 2.82, 21.609], [4.542, 1.069, 22.091], [2.937, 6.042, 19.506], [4.322, 1.097, 19.947], [2.025, 7.978, 16.566], [9.792, 1.072, 22.093], [7.056, 0.938, 19.76], [5.544, 8.053, 18.356], [2.985, 9.845, 19.527], [5.984, 8.067, 23.617], [0.651, 8.215, 17.936], [5.584, 1.127, 18.332], [7.131, 9.82, 23.187], [2.991, 2.85, 19.412], [9.09, 4.606, 19.665], [1.56, 4.465, 19.798], [1.88, 6.319, 23.187], [5.658, 9.818, 21.802], [1.879, 2.82, 23.196], [8.418, 4.571, 23.564], [8.637, 6.157, 14.848], [0.727, 1.069, 23.62], [4.47, 6.386, 18.203], [5.56, 0.6, 15.872], [2.898, 5.247, 13.849], [10.028, 6.485, 18.015], [8.418, 1.068, 23.566], [9.804, 9.806, 17.958], [7.112, 8.161, 19.659], [8.494, 6.581, 19.351], [5.975, 1.069, 23.616], [5.138, 8.028, 16.279], [3.169, 1.072, 23.564], [0.73, 4.573, 23.622], [9.796, 8.072, 22.089], [8.251, 2.656, 19.415], [0.488, 1.096, 18.358], [9.794, 4.568, 22.096], [7.027, 9.98, 17.639], [8.385, 6.322, 21.605], [8.423, 8.073, 23.558], [3.138, 6.317, 21.605], [1.88, 9.824, 23.186], [3.136, 2.824, 21.61], [4.543, 4.565, 22.096], [9.625, 8.14, 19.943], [5.659, 6.315, 21.805], [0.35, 4.432, 18.029], [4.34, 8.189, 20.009], [1.598, 2.738, 17.848], [9.145, 9.628, 13.954], [5.798, 3.333, 16.114], [7.263, 6.739, 17.61], [1.789, 1.078, 19.86], [8.188, 0.861, 15.507], [3.515, 6.26, 16.175], [5.642, 5.561, 15.32], [-0.203, 4.442, 16.026], [5.201, 5.246, 13.025], [5.694, 3.236, 13.875], [1.859, 10.178, 17.735], [1.719, 4.166, 12.148], [2.897, 0.28, 13.834], [4.725, 1.497, 13.046], [3.408, 9.606, 15.892], [4.429, 9.824, 18.069], [9.382, 2.317, 14.311], [8.632, 0.94, 12.631]]}, "notes_on_the_results": {"known_limit": "Where our DFT code holds a lanthanide's 4f shell in the core, it uses pslibrary's PAW files with an added f projector. That projector was set by agreement with VASP, so a repeat in VASP isn't wholly independent. "}, "run_times": ["melt and quench of 2 cells with the learned potential PET-MAD, 64 runs (162 atoms): 2,143 to 5,808 s each on 4 vCPUs (AMD EPYC, Intel Xeon).", "r²SCAN relaxation in our DFT code, 128 runs (162 atoms): 126 to 911 s each on 16 vCPUs (AMD EPYC, Intel Xeon).", "HSE06 single point in our DFT code, 4 runs (162 atoms): 661 to 1,191 s each on 16 vCPUs (AMD EPYC, Intel Xeon)."]}